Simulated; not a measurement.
{"formula": "MgAl2C2", "space_group": "P-3m1", "property": "point defect", "of": {"defect": "Mg on Al's site"}, "method": {"name": "DD-RSH-CAM supercell at one k-point, with the atoms held where r²SCAN left them after a search in PBEsol, and corrected for its size", "program": "VASP 6.6.1, with our DFT code for the band gap and the permittivities, and pydefect 0.10.1 for the correction", "known_error": "This sort of defect wasn't checked systematically, but donors' levels deeper than 0.1 eV were 0.4 eV from measured ones on average, and anion vacancies' 0.2 eV."}, "notes": ["Charges from +1 to −1 were calculated, in a supercell of 90 atoms whose images lie 10.1 Å apart. There, at one mean-value k-point, away from Γ, VASP relaxed eight defect structures with PBEsol, and then, with r²SCAN, the best at each charge that the defect held. A relaxation stops, often at its first step in the second functional, once it is predicted to gain under 4 meV more in the first or 8 meV in the second, and that gain is counted. One that runs out of steps may have up to 50 meV left. The size correction (after Kumagai and Oba) uses a static permittivity of 15 to 30 by axis.", "Only the nearest neighbours are listed, so longer bonds may be left out.", "The remaining notes are on the crystal's structure and ground state.", "The gap in r²SCAN is typically 20 to 30% too narrow, by our tests."], "structure": {"cell": {"a": 3.373, "c": 5.785}, "sites": [["Mg", "1a", 0, 0, 0], ["Al", "2d", "1/3", "2/3", 0.3506], ["C", "2d", "1/3", "2/3", 0.7296]], "relaxed_in": "r²SCAN", "starting_structure": "a measured one from the Crystallography Open Database"}, "values": {"host_band_gap_eV": 2.63, "stable_charges": [0, -1], "further_charges_may_be_stable": true, "transition_levels": [{"charges": "0/-1", "above_valence_band_eV": 0.15, "below_conduction_band_eV": 2.48}]}, "ground_state": {"method": "r²SCAN", "program": "our DFT code", "energy_above_hull_meV_per_atom": 0, "magnetic_order": "none"}, "notes_on_the_results": {"notes": ["VASP then ran DD-RSH-CAM on three of the defect's structures and on the perfect cell, with the atoms held. Those are the states that were stable in r²SCAN or might become so, and the hybrid hasn't tested any other charge. The valence-band top is the perfect cell's highest level, moved by r²SCAN's step from its k-point to the true top, and the gap of 2.6 eV is DD-RSH-CAM's by our DFT code. DD-RSH-CAM's share of exact exchange falls from 100% at short range to 14% at long range, which is the inverse of the crystal's electronic permittivity, and is half way between at 0.4 Å.", "As the Fermi level rises through the gap, the defect's charge goes from 0 to −1. (0/−1) lies 0.15 eV above the valence-band top and 2.48 eV below the conduction-band bottom. No positive state was found to be stable in the gap (but no starting structure put a second hole into the first one's distortion).", "Counting from the valence-band top, the study from r²SCAN's energies, in HSE06's gap of 2.5 eV, has (0/−1) at 0.24 eV. That puts (0/−1) 2.25 eV below HSE06's conduction-band bottom. That study's energy at a charge of 0 isn't plain r²SCAN's, whose self-interaction tends to spread a carrier. The trapped hole's energy is taken from its orbital, as calculated in the same structure without that carrier.", "At a charge of −1, it has 4 C at 2.10 to 2.33 Å, where Al had 4 C at 2.00 to 2.19 Å. At a charge of 0, with one unpaired electron and 37% of the atoms' spin on two C, it has 4 C at 2.10 to 2.30 Å, where Al had 4 C at 2.00 to 2.19 Å.", "These further numbers aren't settled. Another state at a charge of 0 isn't counted, since a carrier has a wide orbital, which in so small a cell gains too much by exchange with itself. If it is counted, then by DD-RSH-CAM's own states, at 0 and −1, (0/−1) lies 0.16 eV above the valence-band top. The energy of so spread a hole depends on the cell. At its one k-point, the perfect crystal's highest filled level lies 0.26 eV below the valence-band top, and the hole gains up to 0.25 eV by exchange with itself."]}, "run_times": {"this_property": ["Our DFT code, r²SCAN DFPT permittivity and Born charges with their ground state (5 atoms, 196 k-points, further k-points of its own for the field's response): 12 s on 4 vCPUs (AMD EPYC).", "Our DFT code, RPA@r²SCAN dielectric matrix at one q-point with its ground state (5 atoms, 9 k-points, 512 empty bands, 150 eV screening cutoff): 4 s on 4 vCPUs (AMD EPYC).", "Our DFT code, DD-RSH-CAM single point (5 atoms, 196 k-points): 5 s on 16 vCPUs (AMD EPYC).", "Our DFT code, DD-RSH-CAM's screened stand-in single point with band energies (5 atoms, 196 k-points, bands at 3 k-points): 17 s on 16 vCPUs (AMD EPYC).", "Our DFT code, r²SCAN single point (5 atoms, 196 k-points): 5 s on 4 vCPUs (AMD EPYC).", "Our DFT code, HSE06 single point with band energies (5 atoms, 196 k-points, bands at 3 k-points): 16 s on 16 vCPUs (AMD EPYC).", "Our DFT code, r²SCAN single point with band energies (5 atoms, 375 k-points, bands at 4 k-points): 3 s on 4 vCPUs (Intel Xeon 6975P-C).", "Our DFT code, r²SCAN DFPT Γ-point phonons, permittivity and Born charges with their ground state (5 atoms, 196 k-points, further k-points of its own for the field's response): 10 s on 4 vCPUs (AMD EPYC 9R45).", "pydefect, finite-size charge corrections, 12 runs: 2 to 3 s each on 4 vCPUs, summing to 27 s.", "Its runs, timed or not, include those on the perfect crystal, and the semilocal search for the defect's structures."]}}